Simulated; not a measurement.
{"formula": "CuGeAsS", "space_group": "R3m", "property": "point defect", "of": {"defect": "Ge on Cu's site"}, "method": {"name": "HSE06 supercell at one k-point, with the atoms held where r²SCAN left them after a search in PBEsol, and corrected for its size", "program": "VASP 6.6.1, with our DFT code for the band gap and the permittivities, and pydefect 0.10.1 for the correction", "known_error": "This sort of defect wasn't checked systematically, but donors' levels deeper than 0.1 eV were 0.3 eV from measured ones on average, and anion vacancies' 0.5 eV; those tests had no host whose gap r²SCAN closes."}, "notes": ["Charges from +3 to +1 were calculated, in a supercell of 48 atoms whose images lie 10.2 Å apart. There, at one mean-value k-point, away from Γ, VASP relaxed ten defect structures with PBEsol, and then, with r²SCAN, the best at each charge that the defect held. A relaxation stops, often at its first step in the second functional, once it is predicted to gain under 4 meV more in the first or 8 meV in the second, and that gain is counted. One that runs out of steps may have up to 50 meV left. The size correction (after Kumagai and Oba) uses a static permittivity of 11.7 to 11.8 by axis, from our DFT code's perturbation theory with r²SCAN. That functional gives this crystal next to no gap, so the permittivity is a rough one, from a coarse k-mesh that avoids the points of high symmetry, and with the response to a field in HSE06.", "A shallow level's depth isn't the hybrid's own, since the model takes its mass and permittivity from the study in r²SCAN.", "The remaining notes are on the crystal's structure and ground state.", "r²SCAN puts Cu's and Ag's filled d levels too high, so such a compound's gap is typically 0.6 to 1.1 eV too narrow, and can close."], "caution": "Some of these results are doubtful; see the notes after them.", "values": {"host_band_gap_eV": 0.39, "stable_charges": [1, 0], "further_charges_may_be_stable": true, "transition_levels": [{"charges": "+1/0", "above_valence_band_eV": 0.37, "below_conduction_band_eV": 0.02, "kind": "shallow donor"}]}, "structure": {"cell": {"a": 3.843, "c": 18.811}, "sites": [["Cu", "3a", 0, 0, 0], ["Ge", "3a", 0, 0, 0.4823], ["As", "3a", 0, 0, 0.8728], ["S", "3a", 0, 0, 0.3642]], "relaxed_in": "r²SCAN", "starting_structure": "a calculated one from the Alexandria database"}, "ground_state": {"method": "r²SCAN", "program": "our DFT code", "energy_above_hull_meV_per_atom": 0, "magnetic_order": "none"}, "notes_on_the_results": {"notes": ["VASP then ran HSE06 on three of the defect's structures and on the perfect cell, with the atoms held. Those are the states that were stable in r²SCAN or might become so, and the hybrid hasn't tested any other charge. The valence-band top is the perfect cell's highest level, moved by r²SCAN's step from its k-point to the true top, and the gap of 0.4 eV is HSE06's by our DFT code.", "As the Fermi level rises through the gap, the defect's charge goes from +1 to 0. (+1/0) is shallow: no supercell had that charge, and a hydrogen-like model with a calculated band mass of 0.2 free-electron masses binds it by roughly 0.02 eV. No negative state was found to be stable in the gap.", "Counting from the valence-band top, the study from r²SCAN's energies, in the same gap, has (+2/+1) at 0.03 eV; (+1/0) shallow, about 0.02 eV from the conduction-band bottom by a hydrogen-like model. Not all of that study's levels are settled.", "At a charge of +1, it has 3 S at 2.44 Å and 3 Ge at 2.90 to 2.93 Å, where Cu had 3 S at 2.29 Å and 1 As at 2.39 Å (of which 1 As is now 3.39 Å away), and lies 1.0 Å off the site.", "No run was made at a charge of 0, so a deeper state there isn't ruled out. No run was made at a negative charge, since the search stops where PBEsol shows no level of the defect's own for more electrons, so such a state isn't ruled out. Not every starting structure settled in the search for a distortion that traps an electron at a charge of +3, so a lower state at a charge of +2 may have been missed.", "With so narrow a gap in r²SCAN the bands are far from parabolic, so the band mass is rough, and so is a shallow level's depth. Only the nearest neighbours are listed, so longer bonds may be left out.", "In r²SCAN the crystal's bands meet or nearly do, so its step to the valence-band top is rough."]}, "run_times": {"this_property": ["Our DFT code, r²SCAN single point, 2 runs (4 atoms): 3 s (108 k-points) and 12 s (2,916 k-points) on 4 vCPUs (AMD EPYC).", "Our DFT code, HSE06 single point with band energies, 3 runs (4 atoms, 196 k-points): from 29 s to 47 s (both of those: bands at 3 k-points) on 16 vCPUs (AMD EPYC), summing to 1.9 min.", "Our DFT code, HSE06 single point (4 atoms, 196 k-points): 29 s on 16 vCPUs (AMD EPYC).", "Our DFT code, r²SCAN single point with band energies (4 atoms, 256 k-points, bands at 4 k-points): 7 s on 4 vCPUs (AMD EPYC).", "Our DFT code, r²SCAN DFPT permittivity and Born charges with their ground state, stopped by an error (4 atoms, 108 k-points): 6 s on 16 vCPUs (AMD EPYC).", "Our DFT code, HSE06 DFPT permittivity and Born charges with their ground state (4 atoms, 108 k-points): 8.4 min on 16 vCPUs (AMD EPYC).", "Our DFT code, r²SCAN DFPT Γ-point phonons with their ground state (4 atoms, 108 k-points): 3.8 min on 4 vCPUs (AMD EPYC).", "pydefect, finite-size charge corrections, 16 runs: 1 to 3 s each on 4 vCPUs (AMD EPYC), summing to 27 s.", "Its runs, timed or not, include those on the perfect crystal, and the semilocal search for the defect's structures."]}}